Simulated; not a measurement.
{"formula": "In2Ga6Sn", "space_group": "P-3m1", "property": "Bader charges", "method": {"name": "r²SCAN, with Bader's analysis of the density", "program": "our DFT code", "known_error": "In our tests on over 100 crystals, our DFT code's and VASP's mean charges of an element differed by 0.01 e in the median, and by about 0.3 e at most, in perchlorates, where our DFT code's match a calculation with all the electrons."}, "notes": ["A Bader charge is not an oxidation state: in a salt it's usually smaller, and in an alloy it also counts how the atoms share the space.", "Our own script averages the atoms' charges, and gives any maximum of the density on a bond between two like atoms of a non-metal or metalloid to those atoms.", "Electrons between the atoms, as in an electride, count as an atom's unless the density has a maximum there.", "The values leave out spin–orbit coupling.", "The remaining notes are on the crystal's structure and ground state.", "r²SCAN puts grey tin, the reference for Sn, about 0.1 eV per atom too far below white tin, the metal (against the real difference in Mehl et al., arXiv:2010.07168). So a metal's formation energy can be about 0.1 eV too high for each Sn atom, as our fit to measured intermetallics also finds, with a wide scatter. That changes its energy above the hull only where elemental Sn is a competing phase."], "structure": {"cell": {"a": 6.097, "c": 6.012}, "sites": [["In", "2d", "1/3", "2/3", 0.1386], ["Ga", "6i", 0.1856, 0.8144, 0.6529], ["Sn", "1a", 0, 0, 0]], "relaxed_in": "r²SCAN", "starting_structure": "a calculated one from the Alexandria database"}, "values": {"mean_charges_e": {"In": 0.31, "Ga": -0.09, "Sn": -0.11}, "mean_basin_volumes_Å3": {"In": 25.1, "Ga": 19.6, "Sn": 25.8}}, "ground_state": {"method": "r²SCAN", "program": "our DFT code", "energy_above_hull_meV_per_atom": 110, "magnetic_order": "none"}, "run_times": {"this_property": ["Our DFT code, r²SCAN single point with Bader charges (9 atoms, 576 k-points): 23 s on 4 vCPUs (AMD EPYC)."]}}